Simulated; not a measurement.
{"formula": "Sr2Bi2Te5", "space_group": "P-3m1", "property": "large polarons", "method": {"name": "r²SCAN+rVV10, by Fröhlich's model and Feynman's solution of it, from the band masses, the Born charges and the vibrations at Γ, with the response to a field in r²SCAN", "program": "dft", "known_error": "In our tests on six simple semiconductors and halides, the electrons' coupling lay within 20% of the value that follows from measurements in five (listed by Devreese, arXiv:cond-mat/0004497) and was half of it in CuCl (whose measured phonon we took from memory), and holes, edges of d or f bands and compounds of Pb, Bi or Po weren't tested."}, "notes": ["Spin–orbit coupling is left out. Where an edge is made of the levels of Bi or Te, other than s levels, it can change that carrier's mass severalfold, and the other values change with the mass.", "Masses are in electron masses, at the polar phonons' energy from each band edge, and α is the Fröhlich coupling. The model leaves out short-range forces, which can trap a carrier whatever its α.", "The remaining notes are on the crystal's structure and ground state.", "Without spin–orbit coupling, the gap in r²SCAN+rVV10 of a compound of Pb, Bi or Po can be far wider than the real one, as it is in PbTe and Bi₂Te₃.", "With spin–orbit coupling a gap in r²SCAN+rVV10 is usually too narrow, so it needn't be nearer the real one than the gap without."], "caution": "Some of these results are doubtful; see the notes after them.", "structure": {"cell": {"a": 4.537, "c": 18.151}, "sites": [["Sr", "2d", "1/3", "2/3", 0.1095], ["Bi", "2c", 0, 0, 0.3306], ["Te", "1a", 0, 0, 0], ["Te", "2d", "1/3", "2/3", 0.4201], ["Te", "2d", "1/3", "2/3", 0.78]], "relaxed_in": "r²SCAN+rVV10", "starting_structure": "a calculated one, made by putting other elements into a structure from the Materials Project or the Crystallography Open Database and relaxing it with the learned potential PET-OMat"}, "values": {"electron_frohlich_coupling": 0.771, "electron_polaron_binding_meV": 11, "electron_polaron_mass_m_e": 0.25, "hole_frohlich_coupling": 1.26, "hole_polaron_binding_meV": 19, "hole_polaron_mass_m_e": 0.81, "mean_longitudinal_polar_phonon_meV": 14}, "ground_state": {"method": "r²SCAN+rVV10", "program": "dft", "energy_above_hull_meV_per_atom": 36, "magnetic_order": "none"}, "notes_on_the_results": {"notes": ["ε∞ is 11.79 and ε₀ is 32.1, and 1/ε∞ − 1/ε₀, as a mean over directions, is 0.0521. The longitudinal polar modes that screen most lie between 6 and 21 meV. One mean stands for them only roughly.", "Electrons, at Γ: the conductivity mass is 0.21, and α uses ⟨√m⟩² = 0.22. Summed over the polar modes, α is 0.77, and with a mean phonon of 15 meV the length √(ħ/2mω) is 34.3 Å. The polaron is bound by 11.3 meV, and its mass is 0.25. With the band's anisotropy, the coupling adds to the polaron's mass, to first order, as α = 0.86 would in a round band. By direction and band, the masses run from about 0.16 to 0.54 or more, so one mass stands for them only roughly.", "Holes, at Γ: the conductivity mass is 0.61, and α uses ⟨√m⟩² = 0.60. Summed over the polar modes, α is 1.26, and with a mean phonon of 15 meV the length √(ħ/2mω) is 20.8 Å. The polaron is bound by 18.7 meV, and its mass is 0.81. With the band's anisotropy, the coupling adds to the polaron's mass, to first order, as α = 1.52 would in a round band. By direction and band, the masses run from about 0.36 to 2.2 or more, so one mass stands for them only roughly.", "Each band within 0.12 eV of an edge is calculated out to 0.4 Å⁻¹ from it, and interpolated smoothly between the calculated directions. The conductivity mass is from the carriers' mean squared speed in those bands, by Boltzmann's weights. Their kT is set to two fifths of the phonons' energy, so that a parabolic band's current would be carried at that energy.", "For the coupling and the range of masses, a band is taken as a parabola in each direction, which understates α and the polaron's mass where it flattens further out. Where it doesn't reach the phonons' energy, the parabola is fitted where it comes nearest to that, and is rough. In the coupling, a split-off band counts by its Boltzmann factor at 300 K, or is left out if it's over 0.04 eV away and flat in some direction. A polaron's mass is the conductivity mass times the factor that Feynman's whole solution gives for the ellipsoid that best fits its band.", "With so narrow a calculated gap, ε∞ and a light band's mass can be far off, and the polarons' values with them.", "Spin–orbit coupling closes the gap in r²SCAN+rVV10, so these values, which leave it out, may be far off."]}, "run_times": {"this_property": ["r²SCAN+rVV10 finite-difference Γ-point phonons with their ground state (9 atoms, 98 k-points): 4.1 min on 4 vCPUs (Intel Xeon).", "r²SCAN DFPT permittivity and Born charges with their ground state (9 atoms, 98 k-points, 300-point k-mesh for the density and further k-points of its own for the field's response): 74 s on 16 vCPUs (AMD EPYC).", "r²SCAN+rVV10 single point with band energies (9 atoms, 98 k-points, bands at 56 k-points): 5 s on 16 vCPUs (AMD EPYC).", "r²SCAN+rVV10 single point with band energies (9 atoms, 98 k-points, bands at 169 k-points): 31 s on 4 vCPUs (Intel Xeon).", "Together these used 39 vCPU-minutes."]}}